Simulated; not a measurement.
{"formula": "PbFe3(CO3)4", "space_group": "C2", "property": "band gap", "method": {"name": "HSE06, without phonons or spin–orbit coupling, but for the values that name the coupling", "program": "dft", "known_error": "In our tests on 44 magnetic insulators of 3d metals, HSE06 missed the measured gap, mostly an edge of absorption, by 0.7 eV on average, and was usually too wide."}, "notes": ["HSE06's band edges were sought on its k-mesh, at points where the ground state's bands lie at or near their edges, and where its own levels pointed to a narrower gap. So a place that symmetry doesn't fix is usually taken from those bands, and is only rough.", "Excitations within a partly filled d shell can absorb light far below this gap.", "That is with the moments along c, and is only an estimate, since a magnet's band edges may be other states in the two methods.", "Coordinates of k are in the reciprocal axes of the conventional cell.", "The remaining notes are on the crystal's structure and ground state.", "r²SCAN+U can choose the wrong magnetic order, or give one to a crystal that really has none.", "With a U, an order of the d orbitals can distort a crystal far more than it really does."], "caution": "The crystal's structure or ground state is in some doubt; see the notes after the results.", "values": {"band_gap_eV": 3.67, "gap_type": "direct", "valence_top_at": "near k = (0.1, 0.99, −0.43)", "conduction_bottom_at": "near k = (0.1, 0.99, −0.43)", "least_direct_gap_eV": 3.67, "band_gap_with_spin_orbit_eV": 3.45, "sizes_of_the_largest_moments_within_atomic_spheres_μB": {"Fe": 3.5}}, "structure": {"cell": {"a": 7.772, "b": 9.877, "c": 6.131, "beta": 109.8}, "sites": [["Pb", "2a", 0, 0, 0], ["Fe", "2a", 0, 0.4683, 0], ["Fe", "4c", 0.2271, 0.7771, 0.547], ["C", "2b", 0, 0.0505, 0.5], ["C", "2b", 0, 0.5085, 0.5], ["C", "4c", 0.2294, 0.733, 0.0448], ["O", "2b", 0, 0.6388, 0.5], ["O", "2b", 0, 0.9191, 0.5], ["O", "4c", 0.0598, 0.4425, 0.3586], ["O", "4c", 0.086, 0.1135, 0.3862], ["O", "4c", 0.1875, 0.7956, 0.2025], ["O", "4c", 0.2095, 0.3026, 0.0924], ["O", "4c", 0.211, 0.605, 0.0192]], "relaxed_in": "r²SCAN+U (U = 2.5 eV on Fe)", "starting_structure": "a calculated one from the Alexandria database"}, "ground_state": {"method": "r²SCAN+U", "program": "dft", "energy_above_hull_meV_per_atom": 25, "band_gap_eV": 3.06, "band_gap_with_spin_orbit_eV": 2.84, "magnetic_order": "ferrimagnetic", "kind_of_order_is_decided_in_this_method": false}, "notes_on_the_results": {"notes": ["Both edges belong to the minority spin.", "The valence bands are as high at the zone-boundary point k = (0, 1, 0.5), to within 0.01 eV.", "The gap with spin–orbit coupling is HSE06's, less the 0.22 eV that the coupling takes from the gap in r²SCAN+U on this structure.", "The remaining notes are on the crystal's structure and ground state.", "The crystal's relaxation began in space group R32 with 20 atoms in the primitive cell, and didn't keep that symmetry.", "The magnetic order is undecided, since the order that was lowest in rougher runs has no final run on this structure.", "The pattern of the opposed spins is in doubt, since the order that was lowest in rougher runs seems to lack a change of structure by which the ground state gained."]}, "run_times": {"this_property": ["HSE06 single point with band energies (20 atoms, 3×3×3 k-mesh, bands at 9 k-points, spin-polarised): 2.8 min on 16 vCPUs (Intel Xeon)."]}}